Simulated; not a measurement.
{"formula": "Mg3Pd2In9", "space_group": "Immm", "property": "relaxed structure and formation energy", "method": {"name": "r²SCAN", "program": "dft", "known_error": "On alloys and other crystals with few anions or none in our tests, it missed measured formation enthalpies by 0.05 eV per atom and volumes by 1.5% on average. Its competing phases and elements may have used any of our builds. Put on one zero, their energies agreed within 0.13 meV per atom in nine of ten, but about one magnetic run in fifty ended in another state."}, "notes": ["The hull is built from a list of measured and predicted phases of these elements, in the same method. Most of those were relaxed by a learned potential and then loosely by DFT, which in a few left the potential's cell as it was.", "In our tests the cohesive energies of 22 transition metals missed by 0.4 eV per atom on average, and a compound carries its elements' errors in proportion.", "The states at the Fermi level are averaged over about 0.1 eV.", "A label such as Mg1 counts that element's sites, in the structure's order.", "The formation energy is relative to hcp Mg, fcc Pd (ferromagnetic in r²SCAN, unlike the real metal; the moments lower that metal by about 10 meV per Pd atom) and tetragonal In.", "Our list of phases has no other structure of this formula, so none was compared."], "values": {"formation_energy_eV_per_atom": -0.181, "energy_above_hull_meV_per_atom": 101, "cohesive_energy_eV_per_atom": 2.68, "band_gap_eV": 0.0, "states_at_fermi_level_per_eV_per_atom": 0.32, "unenhanced_sommerfeld_coefficient_mJ_per_K2_per_mol_of_atoms": 0.74, "density_g_per_cm3": 6.87, "volume_Å3_per_atom": 22.76, "magnetic_order": "none", "dimensions_of_bonding": 3, "is_polar": false, "nearest_neighbours_Å": {"In–In": 2.86, "Pd–In": 2.86, "Mg–Pd": 2.89, "Mg–In": 3.17}, "neighbours": {"Mg1": "8 In at 3.17 Å", "Mg2": "2 Pd at 2.89 Å (76° apart) and 10 In (2 at 3.18, 4 at 3.24 and 4 at 3.58 Å)", "Pd": "8 In (2 at 2.86 and 6 at 2.92 Å) and 2 Mg at 2.89 Å", "In1": "4 Pd at 2.86 Å, 4 In at 2.93 Å and 4 Mg at 3.18 Å [distorted cuboctahedron]", "In2": "4 In (2 at 2.90, 1 at 2.93 and 1 at 2.98 Å), 2 Pd at 2.92 Å and 2 Mg at 3.24 Å", "In3": "5 In (4 at 2.86 to 2.98 and 1 at 3.47 Å), 1 Pd at 2.92 Å and 4 Mg (2 at 3.17 and 2 at 3.58 Å)"}, "shortest_distances_of_other_pairs_Å": {"Pd–Pd": 3.58}, "lowest_mixture_of_other_formulas": [{"formula": "MgPdIn4", "space_group": "I4/mcm", "share_of_atoms": 0.857, "formation_energy_eV_per_atom": -0.306, "structure_is_from": "Alexandria"}, {"formula": "MgIn", "space_group": "P4/mmm", "share_of_atoms": 0.143, "formation_energy_eV_per_atom": -0.136, "structure_is_from": "the Materials Project"}], "energy_above_that_mixture_meV_per_atom": 101}, "structure": {"cell": {"a": 4.463, "b": 11.15, "c": 12.809}, "sites": [["Mg", "2a", 0, 0, 0], ["Mg", "4i", 0, 0, 0.3227], ["Pd", "4h", 0, 0.1605, 0.5], ["In", "2d", 0.5, 0, 0.5], ["In", "8l", 0, 0.2936, 0.1418], ["In", "8l", 0, 0.3717, 0.3647]], "relaxed_in": "r²SCAN", "before_relaxation": {"source": "a guess, made by putting other elements into a known structure and scaling its cell", "space_group": "Immm", "cell": {"a": 4.719, "b": 10.461, "c": 12.626}, "sites": [["Mg", "2a", 0, 0, 0], ["Mg", "4i", 0, 0, 0.2922], ["Pd", "4h", 0, 0.1544, 0.5], ["In", "2d", 0.5, 0, 0.5], ["In", "8l", 0, 0.2827, 0.1421], ["In", "8l", 0, 0.368, 0.3593]]}}, "notes_on_the_results": {"notes": ["DFT reaches this structure both by itself and after a learned potential has taken the relaxation's first steps. No distortion of lower symmetry was looked for, except any that an order of spins or orbitals brings, so the crystal may be unstable against one.", "No moments survive from a start with parallel spins."]}, "run_times": {"relaxation_and_ground_state": ["The learned potential PET-MAD, first guess at the structure, which DFT may not use (14 atoms): 13 s on 4 vCPUs (Intel Xeon).", "r²SCAN single point, 3 runs (14 atoms): from 16 s (135 k-points, light settings) to 24 s (45 k-points, spin-polarised) on 4 vCPUs (AMD EPYC), summing to 63 s.", "r²SCAN single point, 2 runs (14 atoms): 7 s (135 k-points, spin-polarised, light settings) and 13 s (288 k-points) on 16 vCPUs (AMD EPYC).", "r²SCAN relaxation, 2 runs (14 atoms): 10 s (72 k-points, 6 steps) and 38 s (135 k-points, 11 steps) on 16 vCPUs (Intel Xeon).", "r²SCAN single point with band energies (14 atoms, 135 k-points, bands at 126 k-points): 30 s on 16 vCPUs (Intel Xeon).", "Together these used 31 vCPU-minutes."]}}